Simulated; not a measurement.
{"formula": "MgMoO4·H2O", "space_group": "P-1", "property": "doping limits", "method": {"name": "r²SCAN supercells of the charged native defects, at one k-point, corrected for their size, and set against HSE06's band edges", "program": "VASP 6.6.1, with our DFT code for the band edges and the permittivity, and pydefect 0.10.1 for the correction", "known_error": "Where two crystals' limits differed by 0.75 eV or more, the one with the lower value had reached the higher measured carrier density in 26 of 26 p-type pairs, mostly against three oxides, and 36 of 47 n-type ones, and in wide gaps the limits can be too hopeful by 0.7 eV or more."}, "notes": ["The limits are from vacancies of Mg, Mo, O and H; the vacancy of a whole MoO₄ ion; interstitial Mg, Mo, O and H; the antisites O on Mg, O on H, O on Mo, Mg on O, H on O, Mo on O, Mo on Mg, Mg on Mo, H on Mg and H on Mo. Of the sites of O, only three were calculated. Net charges are in brackets, with any spin. With its electrons paired, each is taken at its usual charges, or, if it has none, at growing charges of both signs, up to one that is too great for it, and beyond 4 only as far as its ions' full charges lead. Unpaired electrons are tried where one of those states has a level for them. A listed state needn't be the defect's stable one anywhere in the gap, and at a high charge may include carriers that the host traps beside it. No molecular ion was calculated as an interstitial. The supercell has 90 atoms, and its images lie 9.8 Å apart. There, at one mean-value k-point, away from Γ, VASP relaxed 131 defect structures with PBEsol, and then, with r²SCAN, each defect's best at each charge that it held. A relaxation stops, often at its first step in the second functional, once it is predicted to gain under 4 meV more in the first or 8 meV in the second, and that gain is counted. One that runs out of steps may have up to 50 meV left. The size correction (after Kumagai and Oba) uses a static permittivity of 5.4 to 7.4 by axis.", "A limit is the Fermi level at which the first of these native defects costs nothing, and says nothing of whether a dopant dissolves or is shallow.", "The remaining notes are on the crystal's structure and ground state.", "In a wide-gap oxide of Ti, V, Nb, Ta, Mo or W, the gap in r²SCAN is typically 0 to 15% below the measured edge of absorption, by our tests."], "structure": {"cell": {"a": 5.656, "b": 5.832, "c": 6.889, "alpha": 100.8, "beta": 95.12, "gamma": 106.34}, "sites": [["Mg", "2i", 0.1405, 0.2092, 0.1937], ["Mo", "2i", 0.2449, 0.3787, 0.7489], ["O", "2i", 0.1202, 0.1386, 0.8758], ["O", "2i", 0.1428, 0.2687, 0.4944], ["O", "2i", 0.1425, 0.6342, 0.8303], ["O", "2i", 0.4085, 0.0295, 0.2173], ["O", "2i", 0.4243, 0.5292, 0.2066], ["H", "2i", 0.3691, 0.8525, 0.1895], ["H", "2i", 0.424, 0.9057, 0.8126]], "relaxed_in": "r²SCAN", "starting_structure": "a measured one from the Crystallography Open Database"}, "values": {"host_band_gap_eV": 5.69, "p_type_limit_above_valence_band_eV": 1.94, "n_type_limit_below_conduction_band_eV": null, "growth_for_these_limits": "the best for each doping", "are_only_lower_bounds": true}, "ground_state": {"method": "r²SCAN", "program": "our DFT code", "energy_above_hull_meV_per_atom": 0, "magnetic_order": "none"}, "notes_on_the_results": {"notes": ["Aligned by the mean electrostatic potential, HSE06's valence-band top lies 0.74 eV below r²SCAN's, and its conduction-band bottom 0.38 eV above r²SCAN's, whose gap is 4.57 eV with the supercell's settings. HSE06 can make a gap this wide too narrow, and both limits too hopeful. In our tests the limits were up to 0.7 eV too hopeful in main-group oxides and nitrides, and the gaps fell shortest in salts, while those of titanates and a tantalate were about right. The chemical potentials are bounded by the crystal's competing phases, calculated in our DFT code with r²SCAN at 0 K, and by H₂ and O₂ at 1000 K and 1 bar, with free energies from CODATA and the NIST-JANAF tables. Any lower form of its own formula is ignored.", "p-type limit: 1.94 eV, counted from the valence-band top into the gap. With the Fermi level there, interstitial H (+) costs nothing. This is in the growth that favours p-type doping most, with chemical potentials, counted from the elements at 0 K, of −5.26 eV for Mg, −5.29 eV for Mo, −1.10 eV for O and −1.07 eV for H, in equilibrium with O₂ gas at 1000 K and 1 bar, solid MgMoO₄ from the Materials Project and solid Mg₃Mo₂O₈(OH)₂ (structure by analogy).", "In that growth, with the Fermi level at the valence-band top, the formation energies, in the order in which the donors would pin it, are −1.94 eV for interstitial H (+), −3.56 eV for the O vacancy (2+), −3.38 eV for interstitial Mg (2+), −2.81 eV for the MoO₄ vacancy (2+), −4.02 eV for Mo on Mg (3+, spin 1/2), −4.75 eV for Mg on O (4+), −4.68 eV for Mo on Mg (4+), −2.81 eV for Mg on O (3+, spin 1/2), −0.35 eV for Mg on O (2+), 0.13 eV for H on O (+), 0.20 eV for the O vacancy (+, spin 1/2), 0.50 eV for O on H (2+, spin 1/2), 1.37 eV for O on H (3+), 0.66 eV for interstitial Mg (+, spin 1/2), 0.74 eV for O on H (+, spin 1), 2.27 eV for Mo on O (3+, spin 1/2), 4.77 eV for O on Mg (3+, spin 1/2), 8.42 eV for O on Mo (4+), 4.33 eV for Mo on O (2+), 7.75 eV for O on Mo (3+, spin 1/2), 5.67 eV for O on Mg (2+), 3.25 eV for Mg on O (+, spin 1/2), 5.86 eV for O on Mg (+, spin 1/2) and 7.17 eV for Mo on O (+, spin 1/2). Where a defect costs more at a greater charge, by these energies it never takes that charge with the Fermi level in the gap. For interstitial Mo (6+), O on Mo (2+), a lower form of O on Mo (4+), a lower form of Mg on O (4+), Mo on O (4+), Mo on O (6+) and Mo on O (8+) there is only a rough estimate from PBEsol, by which each would pin the Fermi level later. Interstitial H (+) has 2 O at 1.14 to 1.29 Å.", "n-type limit: not settled, since a calculation gave no energy for the Mo vacancy (6−) and H on Mo (5−), which might pin first. The structures that did settle put it at 0.99 eV or more, counted from the conduction-band bottom into the gap. With the Fermi level at that value, the Mg vacancy (2−) costs nothing. This is with chemical potentials, counted from the elements at 0 K, of −4.54 eV for Mg, −3.15 eV for Mo, −1.81 eV for O and −0.71 eV for H, in equilibrium with H₂ gas at 1000 K and 1 bar, solid MgMoO₄ from the Materials Project and solid Mg₃Mo₂O₈(OH)₂ (structure by analogy). The limit depends on how stable solid Mg₃Mo₂O₈(OH)₂ really is, for which only a predicted structure was used.", "In that growth, with the Fermi level at the conduction-band bottom, the formation energies, in the order in which the acceptors would pin it, are −1.99 eV for the Mg vacancy (2−), −0.98 eV for the H vacancy (−), −0.87 eV for interstitial O (2−), −0.84 eV for H on Mg (2−, spin 1/2), −0.40 eV for H on Mg (−), 0.32 eV for O on Mg (3−, spin 1/2), 2.35 eV for Mg on Mo (4−), 2.20 eV for Mg on Mo (3−, spin 1/2), 1.06 eV for interstitial H (−), 2.52 eV for O on Mg (2−), 1.29 eV for interstitial O (−, spin 1/2), 6.55 eV for O on Mo (4−), 1.79 eV for O on H (−), 5.85 eV for O on Mo (3−, spin 1/2), 8.62 eV for Mg on O (4−), 6.49 eV for Mg on O (3−, spin 3/2), 7.26 eV for Mo on O (3−, spin 3/2), 5.78 eV for Mg on O (2−, spin 1), 7.69 eV for Mo on O (2−, spin 1), 7.79 eV for O on Mo (2−), 4.12 eV for O on Mg (−, spin 1/2), 5.95 eV for Mg on O (−, spin 1/2), 7.66 eV for Mo on O (−, spin 3/2) and 10.08 eV for O on Mo (−, spin 1/2). Where a defect costs more at a greater charge, by these energies it never takes that charge with the Fermi level in the gap. For a lower form of O on Mg (2−) and a lower form of O on Mo (2−) there is only a rough estimate from PBEsol, by which each would pin the Fermi level later. Around the Mg vacancy (2−), one O atom nearby moves 1.1 Å away from the site, and then has 2 H at 0.97 Å.", "O on Mg (4+) is left out, since it doesn't hold that charge here, and takes electrons from the valence band or from distant atoms. The MoO₄ vacancy (+), O on H (3−), O on H (2−), O on Mo (8−), O on Mo (7−) and Mo on O (4−) are left out, since each doesn't hold that charge here, and gives electrons to the conduction band or to distant atoms. O on Mg (4−) and O on Mo (6−) are left out, since each gave no energy, so a limit may in truth lie deeper in the gap. Whether a defect holds a charge was tested only in PBEsol or r²SCAN, so a state that is left out might be held with the Fermi level between r²SCAN's band edge and HSE06's. One of the runs for each of O on Mg (2+), O on Mg (4+), Mo on O (8+), O on Mo (4−) and O on Mo (8−) gave no usable energy, so a cheaper form may have been missed. A hole or an electron in a wide orbital that is made of a band's own states is taken to move with that band's edge from r²SCAN to HSE06. The formation energies above include that change, which is 0.76 eV for Mg on O (4−) and 0.38 eV for Mg on O (3−, spin 3/2)."]}, "run_times": {"this_property": ["Our DFT code, r²SCAN single point (18 atoms, 48 k-points): 9 s on 4 vCPUs (AMD EPYC).", "Our DFT code, HSE06 single point with band energies (18 atoms, 30 k-points, bands at 4 k-points): 66 s on 16 vCPUs (AMD EPYC).", "Our DFT code, r²SCAN single point with band energies (18 atoms, 100 k-points, bands at 4 k-points): 9 s on 16 vCPUs (AMD EPYC).", "Our DFT code, r²SCAN DFPT Γ-point phonons, permittivity and Born charges with their ground state (18 atoms, 48 k-points, further k-points of its own for the field's response): 34 s on 16 vCPUs (AMD EPYC).", "pydefect, finite-size charge corrections, 174 runs: 2 to 3 s each on 4 vCPUs, summing to 6.5 min.", "Its runs, timed or not, include those on the perfect crystal, and any on an element, but not those behind its hull of competing phases."]}}